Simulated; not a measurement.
{"subject": "Segregation of Ti in place of Al to the coincidence interface of RuAl(110) with O-terminated α-quartz SiO2(0001)", "series": ["Guests in place of Al at the coincidence interface of RuAl(110) with O-terminated α-quartz SiO2(0001), in which the guest changes", "Ti in place of Al at the interfaces of RuAl (CsCl type), in which the other material or the faces that meet changes"], "method": "Plane-wave PAW r²SCAN, at a cutoff of 540 eV, with no spin–orbit coupling, zero-point energy or entropy. The periodic cell has 234 sites and one guest for every 1.26 nm² of the interface, 8.4 Å from its images. Its size is fixed, and its second interface, whose atoms are held, is 13.8 Å away across the RuAl. The learned potential PET-MAD proposed forms at the interface from 77 starts. r²SCAN relaxed 7 of those forms, mostly the likeliest to be lowest. The perfect crystal, in a cell of 128 sites, was searched likewise. Throughout, the perfect crystal included, the guest replaces one Al atom. It may prefer another sort of site, which isn't compared here. A guest beside a vacancy wasn't tried, and a large one may lie lower there. Nor was it tried on the sites of the SiO2 or inside that, where it may lie lower. Relaxations ran to 0.015 eV/Å, looser than the program's default, on 3 k-points with a Gaussian smearing of 0.25 eV. Each energy is a single point on 19 k-points, at a smearing of 0.15 eV, with a search for lower electronic states, extrapolated to no smearing. In those the program solves a few k-points and interpolates to the rest, which isn't its default, and the search's trials take a coarser mesh. The other cells' meshes are about as dense. The other methods are such single points on r²SCAN's lowest structures, scaled to their own volume of RuAl: PBEsol (510 eV, lengths × 0.9975) and RPBE (510 eV, lengths × 1.0131). Neighbours are an element's atoms up to 1.25 times as far as its nearest. A segregation energy is a form's energy less that of the guest's lowest form in the perfect crystal, so a negative one means that the interface binds it. Whether the guest would dissolve or precipitate isn't tested.", "known_errors": "In our tests on 6 cases at interfaces, twice the area moved the lowest segregation energy by 0.04 eV on average (8% of the mean size, and at most 0.11 eV), and the change in the work of separation by 0.07 eV on average (8% of the mean size, and at most 0.18 eV). Harder searches on other potentials found a form over 0.05 eV lower, in the bulk or at the interface, in none of 20 random cases, and on the faces in 4 of 20. None of those tests had a compound wire or SiO2. ", "lab_check": "Too few measurements could be compared to pass or fail our segregation energies at interfaces. Against the only one, a loosely measured enthalpy at Al's interface with Al₂O₃, r²SCAN bound the guest too weakly, by 57% of the measured size.", "clean_interface": {"method": "r²SCAN", "surface_cells_of_wire_and_partner": [10, 6], "angle_between_their_shortest_lattice_vectors_deg": 0.0, "wire_strain_percent": 0, "partner_principal_strains_percent": [1.1, -1.0], "wire_thickness_A": 13.8, "partner_thickness_A": 10.7, "wire_atoms_in_a_full_layer": 20, "wire_atoms_added_at_the_interface": 12, "wires_outer_layers": [{"atoms": 12, "spacing_from_the_partners_first_layer_A": 1.12}], "pairs_across_the_interface": {"Al-O": {"shortest_A": 1.73, "within_2.24_A": {"pairs_per_nm2": 15.1, "mean_A": 1.89}}, "Al-Si": {"shortest_A": 2.64, "within_2.78_A": {"pairs_per_nm2": 0.8, "mean_A": 2.64}}, "Ru-O": {"shortest_A": 2.17, "within_2.54_A": {"pairs_per_nm2": 1.6, "mean_A": 2.18}}, "Ru-Si": {"shortest_A": 3.04, "within_3.08_A": {"pairs_per_nm2": 0.8, "mean_A": 3.04}}}, "work_of_separation_J_m2": 6.27, "parted_face": "The faces keep the interface's own arrangement or number of atoms, so they aren't both perfect.", "work_of_adhesion_against_a_perfect_face_J_m2": 5.44, "work_of_parting_one_layer_within_the_wire_J_m2": 3.55, "bonds_that_the_partners_bare_face_formed_A": {"O-O": [1.61, 1.61, 1.61, 1.61, 1.61, 1.62]}, "partner": "Every layer of it has distorted, by 0.17 to 1.03 Å.", "doubts": ["Some of these results are doubtful; see the notes after them."], "found_by": "learned potentials' searches over translations and the number of the wire's formula units, with the lowest forms relaxed in r²SCAN. The orientation and termination were chosen, and the interface was kept sharp.", "antisites": "The clean interface already has Ru on sites of the crystal's Al (2.4 to 2.6 Å from the plane). Sites here are named by their atoms in the clean cell. So a guest or vacancy in such an atom's place is really on the other sublattice, and its binding includes that antisite's removal, while the other element in its place restores the crystal's order.", "notes_on_the_results": {"doubts": ["It has an electronic state 0.10 eV a cell below the one in which it was relaxed."]}}, "doubts": ["Some of these results are doubtful; see the notes after them."], "in_the_perfect_crystal": [{"form": "in place of Al", "r²SCAN": {"site_without_the_guest": {"neighbours": "8 Ru at a mean 2.58 Å and 6 Al at a mean 2.98 Å", "Voronoi_volume_A3": 13.3}, "guest_to_neighbours_A": {"Ru": [2.61, 2.61, 2.61, 2.61, 2.61, 2.61, 2.61, 2.61], "Al": [2.98, 2.98, 2.98, 2.98, 2.98, 2.98]}, "guest_Voronoi_volume_A3": 13.5, "largest_move_of_the_host_A": 0.02, "guest_Bader_charge_e": 1.5}}], "at_the_interface": [{"form": "in place of Al, 0.3 Å from the plane (the tightest site)", "such_places_per_nm2": 0.79, "r²SCAN": {"site_without_the_guest": {"neighbours": "3 O at a mean 1.99 Å", "Voronoi_volume_A3": 12.7}, "guest_to_neighbours_A": {"O": [2.01, 2.23, 2.27], "Ru": [2.5, 2.52, 2.84, 3.01]}, "guest_Voronoi_volume_A3": 13.5, "largest_move_of_the_host_A": 0.12, "guest_Bader_charge_e": 1.73, "segregation_energy_eV": -0.29}}, {"form": "in place of Al, 0.5 Å from the plane", "such_places_per_nm2": 0.79, "r²SCAN": {"site_without_the_guest": {"neighbours": "2 O at a mean 1.81 Å", "Voronoi_volume_A3": 13.4}, "guest_to_neighbours_A": {"O": [1.86, 2.01], "Ru": [2.45, 2.49, 2.64, 2.95]}, "guest_Voronoi_volume_A3": 13.7, "largest_move_of_the_host_A": 0.12, "guest_Bader_charge_e": 1.72, "segregation_energy_eV": -0.07}}, {"form": "in place of Al, 0.3 Å from the plane", "such_places_per_nm2": 0.79, "r²SCAN": {"site_without_the_guest": {"neighbours": "2 O at a mean 1.86 Å", "Voronoi_volume_A3": 14.2}, "guest_to_neighbours_A": {"O": [1.97, 2.06], "Ru": [2.38, 2.6, 2.74, 2.76, 2.9]}, "guest_Voronoi_volume_A3": 14.6, "largest_move_of_the_host_A": 0.16, "guest_Bader_charge_e": 1.66, "segregation_energy_eV": 0.01}}, {"form": "in place of Al, 0.8 Å from the plane", "such_places_per_nm2": 0.79, "r²SCAN": {"site_without_the_guest": {"neighbours": "1 O at a mean 1.85 Å and 4 Ru at a mean 2.60 Å", "Voronoi_volume_A3": 15.8}, "guest_off_that_site_A": 0.6, "guest_to_neighbours_A": {"O": [2.1, 2.19], "Ru": [2.41, 2.45, 2.47], "Si": [2.77], "Al": [2.89, 3.24, 3.28, 3.33]}, "guest_Voronoi_volume_A3": 15.8, "largest_move_of_the_host_A": 0.33, "guest_Bader_charge_e": 1.55, "segregation_energy_eV": 0.08}}, {"form": "in place of Al, 0.5 Å from the plane", "such_places_per_nm2": 0.79, "r²SCAN": {"site_without_the_guest": {"neighbours": "2 O at a mean 1.91 Å and 4 Ru at a mean 2.75 Å", "Voronoi_volume_A3": 14.9}, "guest_to_neighbours_A": {"O": [2.14, 2.17], "Ru": [2.44, 2.57, 2.64, 2.89], "Al": [2.91, 3.26, 3.34, 3.39]}, "guest_Voronoi_volume_A3": 15.6, "largest_move_of_the_host_A": 0.19, "guest_Bader_charge_e": 1.59, "segregation_energy_eV": 0.1}}, {"form": "in place of Al, 0.6 Å from the plane", "such_places_per_nm2": 0.79, "r²SCAN": {"site_without_the_guest": {"neighbours": "1 O at a mean 1.89 Å and 6 Ru at a mean 2.65 Å", "Voronoi_volume_A3": 15.4}, "guest_to_neighbours_A": {"O": [2.01], "Ru": [2.32, 2.47, 2.65, 2.74, 2.81]}, "guest_Voronoi_volume_A3": 15.5, "largest_move_of_the_host_A": 0.63, "guest_Bader_charge_e": 1.49, "segregation_energy_eV": 0.13}}, {"form": "in place of Al, 2.6 Å from the plane (the roomiest site)", "such_places_per_nm2": 0.79, "r²SCAN": {"site_without_the_guest": {"neighbours": "7 Ru at a mean 2.65 Å and 5 Al at a mean 3.15 Å", "Voronoi_volume_A3": 17.2}, "guest_to_neighbours_A": {"Ru": [2.57, 2.58, 2.58, 2.6, 2.6, 2.62, 3.09], "Al": [2.94, 3.0, 3.03, 3.22, 3.51, 3.63]}, "guest_Voronoi_volume_A3": 17.5, "largest_move_of_the_host_A": 0.09, "guest_Bader_charge_e": 1.46, "segregation_energy_eV": 0.36}}], "lowest_form": {"segregation_energy_eV": {"r²SCAN": -0.29, "PBEsol": -0.21, "RPBE": -0.31}, "agreement": "The methods agree on the sign. In r²SCAN, PBEsol and RPBE the interface binds the guest. They span 0.10 eV, or 32% of the largest."}, "cohesion": {"method": "The cell is parted between its two materials by 13 Å of vacuum, with a dipole correction, and relaxed. The change in the work of separation is the guest's energy on the faces less that in its lowest form at the interface (Rice and Wang's measure), so a positive one strengthens it and a negative one embrittles it. This is ideal brittle parting, with no plasticity, and it matters only as far as the guest gathers there. r²SCAN relaxed 7 of the potential's forms on the faces. The two materials stay joined at the cell's second interface.", "lab_check": "This sort missed its lab check, of the sign of a guest's effect on adhesion. With the guest in the lowest form that counted on either face, r²SCAN (in some cases r²SCAN+rVV10) had the right sign in 12 of 13 cases where it lowers a measured adhesion, and in 6 of 11 where it raises one (3 of 11 before we found values on oxides' faces unsound, and stopped counting them). With the guest kept on the wire's face those were 9 of 13 and 9 of 11. Most of the measurements are loose, and a bare face can be far more reactive than a real one.", "doubts": ["The bare oxygen-rich face is far more reactive than a real one, and the lowest way of pairing its oxygens wasn't searched for.", "Some of these results are doubtful; see the notes after them."], "with_the_guest_on_the_face_of_the_wire": {"form": "in place of Al, 1.9 Å beneath the outermost plane of the face of RuAl", "r²SCAN": {"site_without_the_guest": {"neighbours": "7 Ru at a mean 2.57 Å and 5 Al at a mean 2.94 Å", "Voronoi_volume_A3": 14.5}, "guest_to_neighbours_A": {"Ru": [2.52, 2.53, 2.53, 2.6, 2.65, 2.65, 2.66], "Al": [2.88, 2.88, 2.91, 3.05, 3.05]}, "guest_Voronoi_volume_A3": 14.8, "largest_move_of_the_host_A": 0.06, "guest_Bader_charge_e": 1.46, "change_in_work_function_eV": 0.01, "segregation_energy_eV": 0.28}, "change_in_work_of_separation_eV_per_guest": {"r²SCAN": 0.57, "PBEsol": 0.47, "RPBE": 0.57}, "at_this_coverage": {"r²SCAN": {"J_m2": 0.07, "percent_of_the_clean_work": 1.2}}, "agreement": "The methods agree on the sign. In r²SCAN, PBEsol and RPBE it raises the work of this parting, which may not be the easiest. They span 0.10 eV, or 18% of the largest."}, "with_the_guest_on_the_face_of_the_other_material": "No value is given. That parting may be the easier one.", "notes_on_the_results": {"doubts": ["In r²SCAN and RPBE, on the faces, the cell without the guest is magnetic, which may be an artefact.", "The clean RuAl parts more easily within itself, so this isn't where the joint would break, and its own atoms may also gain by staying on the other face.", "So its faces are metastable, and the value of a guest that disturbs them is unsure by up to about 1.3 eV."]}}, "structure": {"about": "The lowest form at the interface, relaxed in r²SCAN, in Å, from the guest outwards. The interface is normal to z.", "cell": [[0.0, 8.436, 0.0], [-14.914, 0.0, 0.0], [-0.48, -0.466, 24.499]], "atoms": "Ti 0.00 0.00 0.00; O 0.18 -1.68 1.09; O 1.84 0.39 1.20; O -0.81 1.85 1.02; Ru -1.52 -0.22 -1.97; Ru 1.36 -0.32 -2.09; Ru 0.08 1.90 -2.11; Al 2.90 -0.25 -0.14; Ru 1.49 -2.59 -0.30; Al -0.24 -2.36 -2.14; Si -2.03 1.47 2.08; Al -3.21 -0.55 -0.03; O -3.00 0.41 1.40; Al -0.39 3.34 0.02; Si -0.39 -2.79 2.12; Si 2.51 1.50 2.19; O -1.30 0.80 3.36; Ru 2.68 1.89 -2.02; O -1.27 -1.90 3.15; O 1.37 2.28 3.04; Al -3.00 1.83 -2.09; Si -0.94 -0.60 4.06; O -3.49 -2.23 0.89; O -1.26 -3.86 1.21; Al -0.06 -0.29 -4.26; O 3.28 2.63 1.32; Al -3.06 -2.24 -2.32; Ru 3.31 -2.31 -1.92; O 0.63 -0.56 4.44; Al -2.73 -3.64 -0.05; Ru 1.42 4.05 -1.90; O 0.74 -3.60 2.97; Ru 4.43 1.72 -0.32; O -2.91 2.73 2.60; Ru -1.59 3.97 -2.11; Ru 1.44 1.82 -4.22; Ru -1.48 1.86 -4.19; O 3.55 0.78 3.21; Ru 1.55 -2.37 -4.06; Ru -4.59 -0.17 -2.00; Ru 4.55 -0.15 -2.16; Ru -1.51 -2.35 -4.26; Al 2.98 -0.27 -4.23; Al 3.22 4.08 0.24; Al -3.02 -0.23 -4.23; O 4.07 -1.78 2.79; Si 1.36 3.65 3.89; Si 4.06 -0.59 3.90; Si -4.69 -2.60 1.99; O -1.80 -0.76 5.41; Al -0.02 4.00 -4.22; Si 1.61 -0.78 5.70; O 3.10 -1.03 5.12; O -3.93 -3.34 3.22; O -5.39 -1.25 2.56; Al -6.09 0.53 -0.17; Al 6.11 -0.24 -0.01; O 4.80 -3.79 1.14; O 0.46 3.39 5.20; Si 5.31 -2.54 2.06; Ru -4.35 4.03 -2.01; Ru 4.40 3.92 -2.16; Si -3.32 3.74 3.81; Ru 4.38 1.87 -4.12; O -5.86 2.20 0.89; O -4.29 -0.16 4.67; O 6.08 -1.62 1.04; Ru -4.42 1.88 -4.28; Ru 1.48 -0.24 -6.31; O -1.98 4.10 4.62; Al 2.93 3.96 -4.24; Ru -1.52 -0.25 -6.34; Ru 4.50 -2.36 -4.18; O 2.87 3.98 4.39; Al -3.01 4.00 -4.30; Al -0.05 1.85 -6.37; Ru 5.88 -2.29 -2.08; Ru -4.56 -2.33 -4.26; Al -5.91 2.00 -2.34; Al -5.95 -2.35 -2.08; Al 0.03 -2.35 -6.31; Si -3.34 -0.66 5.86; Al 6.15 1.91 -2.11; Si -5.68 -0.35 3.87; O 1.61 0.51 6.68; O -5.76 -3.55 1.32; Si -1.02 3.61 5.81; O 1.12 -2.08 6.52; O -1.59 2.23 6.42; Al -5.87 3.81 -0.05; O -6.18 1.10 3.34; O 5.56 -0.39 4.46; Al 5.90 4.12 -0.25; O -4.40 3.10 4.83; Al 3.00 1.86 -6.35; Al -2.99 1.87 -6.39; Al -5.97 -0.21 -4.30; Al 5.98 -0.21 -4.29; Al 2.93 -2.36 -6.34; Al -3.03 -2.35 -6.34; Si -6.92 1.71 2.05; O 7.42 0.50 1.12; O 3.60 2.18 6.26; Ru 1.47 3.94 -6.31; Ru -1.50 3.97 -6.35; Si 4.00 3.55 5.48; O -3.80 -2.12 6.35; Ru 4.46 -0.27 -6.31; O 6.28 -3.17 3.20; Ru 7.49 -0.23 -2.17; Ru -4.49 -0.23 -6.37; O -3.39 0.39 7.09; O 6.91 2.79 2.54; O 5.40 3.28 4.70; O -0.95 -3.71 6.96; Si 2.61 1.56 7.39; Si 0.07 -2.64 7.62; Si -2.44 1.58 7.62; Al 5.96 3.95 -4.23; Al -5.95 3.99 -4.24; O -0.81 -1.44 8.23; O -6.81 -0.98 4.84; Al -0.02 -0.24 -8.45; Si 6.64 3.81 3.80; O 4.15 -3.68 6.55; O 1.75 2.77 8.02; Ru 4.46 3.99 -6.32; Si 6.67 -0.80 5.57; Si -5.77 3.38 5.64; Ru 7.49 4.04 -2.05; Ru -4.50 3.98 -6.37; Ru 7.43 1.89 -4.27; Ru 1.50 1.85 -8.46; Ru -1.50 1.86 -8.47; Ru 7.42 -2.36 -4.18; Ru -1.51 -2.36 -8.40; Ru 1.48 -2.36 -8.43; Al 5.92 1.87 -6.35; Al -5.97 1.87 -6.35; O -1.42 1.04 8.74; Al 2.98 -0.26 -8.45; Al -3.01 -0.24 -8.46; Al 5.99 -2.35 -6.34; Al -6.00 -2.35 -6.38; O -6.20 1.98 6.31; O 6.26 -2.17 6.33; O -6.92 3.92 4.66; O 3.41 0.83 8.59; O 4.37 -1.48 8.05; Si -4.74 -2.76 7.48; Al 0.02 3.97 -8.45; O -3.39 2.68 8.31; Si 5.14 -2.72 7.39; Si -0.92 -0.34 9.38; O 0.88 -3.34 8.82; O 6.72 0.37 6.69; O -5.55 -3.98 6.83; Ru 4.44 1.87 -8.46; Ru -4.51 1.87 -8.46; Al 2.95 3.98 -8.46; Ru 7.45 -0.24 -6.37; Al -3.00 3.97 -8.47; Ru 4.49 -2.37 -8.42; Ru -4.50 -2.36 -8.46; O -5.73 -1.64 8.07; O -3.81 -3.24 8.73; Si 3.97 -0.52 9.29; Si 1.47 3.68 9.32; O 0.39 -0.20 10.31; Al 5.92 -0.23 -8.46; Al -5.96 -0.25 -8.50; Si -7.23 1.43 7.43; Ru 7.44 3.98 -6.34; Al 0.06 1.86 -10.51; O 0.37 2.95 10.27; Al -0.11 -2.30 -10.44; Ru 1.49 -0.27 -10.59; Ru -1.55 -0.19 -10.62; Si -3.49 3.80 9.44; O 2.92 -1.30 10.27; O -1.97 -0.82 10.57; O -6.42 0.77 8.64; O 6.82 2.63 8.04; O 5.79 -3.55 8.60; Si -5.89 -0.60 9.29; Al -3.07 1.91 -10.49; Al 5.97 3.96 -8.48; Al -6.02 3.98 -8.46; O -4.56 -0.24 10.15; Al -2.95 -2.38 -10.48; Al 3.07 -2.32 -10.45; Al 2.97 1.85 -10.61; O 2.77 3.97 10.24; O -2.21 3.86 10.45; Ru -1.45 3.94 -10.57; Ru 7.45 1.86 -8.45; Ru 7.41 -2.34 -8.48; Ru 4.46 -0.24 -10.63; O 5.18 -0.09 10.31; Ru 1.46 4.05 -10.71; Ru -4.45 -0.29 -10.66; Si 6.51 3.62 9.28; Ru 0.85 1.41 11.81; Al -0.42 -0.85 11.91; O -4.65 3.40 10.55; Al 2.46 -0.54 11.86; Al -3.56 -0.78 11.57; Ru 4.44 3.96 -10.58; Al -0.68 3.49 11.63; O 5.60 2.84 10.42; Ru -4.54 4.00 -10.58; Al 5.93 1.87 -10.51; Ru -2.03 1.28 12.03; Al -5.97 1.86 -10.57; Al -6.05 -2.33 -10.52; Al 5.94 -2.36 -10.60; Ru -2.00 -2.81 11.94; Ru 0.99 -2.96 12.12; O -6.95 -1.19 10.36; Al 2.62 3.22 11.88; Ru 4.23 1.34 11.79; Ru 3.67 -2.82 11.73; Ru -4.90 1.37 11.84; Ru 7.41 -0.23 -10.59; Al -3.44 3.46 12.04; O -7.14 -4.27 10.13; Al 5.48 -0.98 11.87; Ru -4.95 -2.85 12.03; Ru 7.47 3.95 -10.66; Al 5.40 3.79 11.95; Al -6.54 -0.56 11.99; Al -6.37 3.41 11.61; Ru 6.87 1.48 11.90; Ru 7.16 -2.84 11.75"}, "notes_on_the_results": {"doubts": ["In r²SCAN, at the interface, the final single point has forces of up to 0.26 eV/Å, so the form may lie somewhat lower.", "In r²SCAN and RPBE, at the interface, the cell without the guest is magnetic, which may be an artefact."]}, "run_times": ["relaxations with the learned potential PET-MAD, which propose the guest's sites, 3 runs (128 to 234 atoms): 53 to 879 s each on 16 vCPUs (AMD EPYC).", "r²SCAN relaxation, 2 runs (128 atoms): 159 to 174 s each on 8 vCPUs (AMD EPYC).", "r²SCAN single point, with a search for lower electronic states, in the DFT code, 5 runs (128 to 234 atoms): 33 to 157 s each on one H100.", "r²SCAN single point, with a search for lower electronic states, in the DFT code (128 atoms): 258 s on 16 vCPUs (AMD EPYC).", "PBEsol stresses of the perfect crystal, for its lattice, in the DFT code (2 atoms): 5 s on 16 vCPUs (AMD EPYC).", "PBEsol single point, with a search for lower electronic states, in the DFT code (128 atoms): 132 s on 16 vCPUs (AMD EPYC).", "PBEsol single point, with a search for lower electronic states, in the DFT code (128 atoms): 25 s on one H200.", "RPBE stresses of the perfect crystal, for its lattice, in the DFT code (2 atoms): 5 s on 16 vCPUs (AMD EPYC).", "RPBE single point, with a search for lower electronic states, in the DFT code (128 atoms): 151 s on 16 vCPUs (Intel Xeon).", "RPBE single point, with a search for lower electronic states, in the DFT code (128 atoms): 24 s on one H200.", "r²SCAN relaxation, 10 runs (234 atoms): 197 to 560 s each on 16 vCPUs (AMD EPYC, AMD EPYC 9755, Intel Xeon, Intel Xeon 6975P-C).", "r²SCAN single point, with a search for lower electronic states, in the DFT code, 8 runs (234 atoms): 995 to 2,598 s each on 32 vCPUs (AMD EPYC, Intel Xeon).", "PBEsol single point, with a search for lower electronic states, in the DFT code, 2 runs (234 atoms): 484 to 530 s each on 32 vCPUs (AMD EPYC, Intel Xeon).", "RPBE single point, with a search for lower electronic states, in the DFT code, 2 runs (234 atoms): 616 to 902 s each on 32 vCPUs (AMD EPYC).", "r²SCAN relaxation, in which at least one calculation stopped for want of memory, 5 runs: 532 to 1,923 s each on 16 vCPUs (AMD EPYC, Intel Xeon).", "r²SCAN relaxation (234 atoms): 1,301 s on 32 vCPUs (Intel Xeon).", "r²SCAN relaxation, 8 runs (234 atoms): 67 to 92 s each on one H100.", "PBEsol single point, with a search for lower electronic states, in the DFT code, 3 runs (234 atoms): 59 to 64 s each on one H100.", "RPBE single point, with a search for lower electronic states, in the DFT code, 3 runs (234 atoms): 54 to 73 s each on one H100."]}